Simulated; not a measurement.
{"material": "Pd(111) on ZrO₂(100) (polar orthorhombic hafnia structure)", "family": "metal films on oxides and halides", "design": {"metal": "Pd(111)", "substrate": "o-ZrO2(100)"}, "interface": "Pd(111) on ZrO₂(100) (polar orthorhombic hafnia structure)", "metal_structure": "fcc", "model": "A clean film on a clean face, at 0 K. It is strained to a common cell with at least six of its atoms to a layer, and never to a smaller one or a multiple of that, even where the two lattices match, so it usually meets the face at many different sites. The work of adhesion is the work to part them, or twice the metal's surface energy if that is less. The contact angle follows from it by the Young–Dupré equation.", "method": "r²SCAN+rVV10 with PAW at 450 eV, in the DFT code. The learned potential PET-MAD searched for the face's reconstruction and the film's placing, and DFT relaxed the lowest that it found, with the ceramic's lower half held and the film's outer layers rigid. There is no dipole correction. Each material's crystal and surface energy, and an insulator's band edges, were calculated once beforehand, and aren't among this design's timed runs.", "check_against_measurements": {"summary": "The work of adhesion was compared with published wetting, mostly read at second hand (Harding 1970, Ogino 1973, Li 1992, Gladkikh 2015, and others). Nearly all is of liquid drops, whose works were divided by 0.78, the median ratio of the liquids' measured tensions to the calculated surface energies. On 46 pairs, changes were 0.73 J/m² off, against 0.84 for predicting none, but changes of substrate alone were no better than predicting none, and Fe, Co and Ni on silica came out about 1 J/m² too low. So the least change is supported only for a change of metal. A single contact angle, fitted to all pairs, does better, at 0.60. Pairs that reacted in the laboratory were left out, though some are allowed here, such as Ti on MgO. The angle was not scored, and the height and the barrier are unchecked. Three pairs that were found later, on Y₂O₃ and BaTiO₃, were missed by 0.4 to 0.6 J/m², and leave those figures nearly as they are. Only 16 of the listed crystals were compared, so the rest are unchecked, as are films of Sb, Bi and compounds.", "properties": {"work of adhesion": {"bar": "missed, with an error in a change of 0.73 J/m² where at most 0.45 was allowed, and 73% of signs right where 80% were needed", "least_change_taken_as_resolved": "0.8 J/m²"}}, "failed": {"a work of adhesion's change between two substrates": "an error in a change of 0.68 J/m², against a bar of 0.45 and 0.60 for predicting no change"}}, "work_of_adhesion_J_per_m2": 1.34, "work_to_part_J_per_m2": 1.34, "work_to_part_before_sides_relax_J_per_m2": 1.56, "work_to_part_by_PET_MAD_J_per_m2": 0.93, "given_back_as_sides_relax_J_per_m2": {"film": 0.03, "ceramic": 0.18}, "contact_angle_degrees": 107, "metal_surface_energy_J_per_m2": 1.89, "ceramic_surface_energy_mean_of_both_faces_J_per_m2": 1.82, "first_layer_above_highest_ceramic_atom_angstrom": 1.73, "first_layer_to_nearest_ceramic_atom": {"Pd–O": {"least_angstrom": 2.02, "mean_angstrom": 2.43, "film_atoms": 15, "film_atoms_near_the_least": 8, "near_means_within_angstrom": 0.35}, "Pd–Zr": {"least_angstrom": 2.75, "mean_angstrom": 3.15, "film_atoms": 15, "film_atoms_near_the_least": 6, "near_means_within_angstrom": 0.35}}, "in_the_top_angstrom_of_a_cell_of_the_bare_face": "2 O and 1 Zr", "area_angstrom2": 102.9, "film_principal_strains": [0.043, 0.0033], "angle_as_laid_between_film_shortest_in_plane_bond_and_face_shortest_repeat_degrees": 14.0, "k_mesh": [3, 3, 1], "electron_barrier_with_HSE06_edges_eV": 1.98, "ceramic_HSE06_gap_on_its_mesh_eV": 5.52, "barrier_range_over_the_middle_atoms_eV": 0.26, "barrier_definition": "The bulk's HSE06 conduction edge, lined up on the electrostatic potential at the slab's middle atoms, less the slab's r²SCAN+rVV10 Fermi level. The range is the span of those atoms' line-ups. That span is between single sites of a thin, relaxed slab, and isn't the mean's error. In 173 test designs the innermost atoms alone moved the mean by at most about 0.25 eV.", "bulk_HSE06_and_r2SCAN_edges_seconds_on_16_CPUs": 137, "crystals": ["ZrO₂ is indexed in Pca21, with a = 5.271 Å, b = 5.061 Å, c = 5.084 Å, as DFT relaxed it. It started from the Materials Project's entry mp-556605, which PET-MAD relaxed first."], "structure_relaxed_by_PET_MAD": {"cell_angstrom": [[10.123, 0.0, 0.0], [0.0, 10.169, 0.0], [0.0, 0.0, 29.531]], "elements": ["O", "O", "O", "O", "O", "O", "O", "O", "Zr", "Zr", "Zr", "Zr", "Zr", "Zr", "Zr", "Zr", "O", "O", "O", "O", "O", "O", "O", "O", "O", "O", "O", "O", "O", "O", "O", "O", "Zr", "Zr", "Zr", "Zr", "Zr", "Zr", "Zr", "Zr", "O", "O", "O", "O", "O", "O", "O", "O", "O", "O", "O", "O", "O", "O", "O", "O", "Zr", "Zr", "Zr", "Zr", "Zr", "Zr", "Zr", "Zr", "O", "O", "O", "O", "O", "O", "O", "O", "O", "O", "O", "O", "O", "O", "O", "O", "Zr", "Zr", "Zr", "Zr", "Zr", "Zr", "Zr", "Zr", "O", "O", "O", "O", "O", "O", "O", "O", "Pd", "Pd", "Pd", "Pd", "Pd", "Pd", "Pd", "Pd", "Pd", "Pd", "Pd", "Pd", "Pd", "Pd", "Pd", "Pd", "Pd", "Pd", "Pd", "Pd", "Pd", "Pd", "Pd", "Pd", "Pd", "Pd", "Pd", "Pd", "Pd", "Pd", "Pd", "Pd", "Pd", "Pd", "Pd", "Pd", "Pd", "Pd", "Pd", "Pd", "Pd", "Pd", "Pd", "Pd", "Pd", "Pd", "Pd", "Pd", "Pd", "Pd", "Pd", "Pd", "Pd", "Pd", "Pd", "Pd", "Pd", "Pd", "Pd", "Pd"], "positions_angstrom": [[5.091, 1.287, 5.5], [5.091, 6.371, 5.5], [0.03, 1.287, 5.5], [0.03, 6.371, 5.5], [2.5, 4.002, 5.714], [2.5, 9.087, 5.714], [7.562, 4.002, 5.714], [7.562, 9.087, 5.714], [1.214, 2.564, 6.45], [1.214, 7.648, 6.45], [6.276, 2.564, 6.45], [6.276, 7.648, 6.45], [3.838, 5.182, 6.616], [3.838, 0.098, 6.616], [8.9, 5.182, 6.616], [8.9, 0.098, 6.616], [2.753, 1.661, 7.29], [2.753, 6.746, 7.29], [7.814, 1.661, 7.29], [7.814, 6.746, 7.29], [0.113, 3.856, 7.591], [0.113, 8.94, 7.591], [5.174, 3.856, 7.591], [5.174, 8.94, 7.591], [0.116, 1.322, 8.09], [0.116, 6.406, 8.09], [5.177, 1.322, 8.09], [5.177, 6.406, 8.09], [2.794, 4.3, 8.458], [2.794, 9.384, 8.458], [7.855, 4.3, 8.458], [7.855, 9.384, 8.458], [3.843, 2.582, 9.055], [3.843, 7.666, 9.055], [8.905, 2.582, 9.055], [8.905, 7.666, 9.055], [1.164, 5.119, 9.337], [1.164, 0.035, 9.337], [6.225, 5.119, 9.337], [6.225, 0.035, 9.337], [2.177, 1.831, 9.902], [2.177, 6.916, 9.902], [7.238, 1.831, 9.902], [7.238, 6.916, 9.902], [4.868, 3.814, 10.425], [4.868, 8.898, 10.425], [9.93, 3.814, 10.425], [9.93, 8.898, 10.425], [4.868, 1.271, 10.615], [4.868, 6.356, 10.615], [9.93, 1.271, 10.615], [9.93, 6.356, 10.615], [2.195, 4.351, 11.156], [2.185, 9.436, 11.145], [7.26, 4.317, 11.115], [7.256, 9.414, 11.114], [1.172, 2.554, 11.673], [1.162, 7.64, 11.676], [6.225, 2.563, 11.677], [6.232, 7.666, 11.682], [3.862, 5.125, 11.984], [3.854, 0.023, 11.974], [8.921, 5.081, 11.96], [8.928, 0.014, 11.968], [2.825, 1.792, 12.584], [2.797, 6.858, 12.613], [7.846, 1.713, 12.607], [7.798, 6.762, 12.602], [0.143, 3.83, 12.971], [0.127, 8.917, 12.977], [5.174, 3.846, 12.958], [5.136, 8.889, 12.985], [0.136, 1.28, 13.41], [0.095, 6.357, 13.354], [5.19, 1.267, 13.405], [5.142, 6.354, 13.553], [2.845, 4.322, 13.848], [2.796, 9.391, 13.824], [7.844, 4.193, 13.748], [7.764, 9.225, 13.684], [3.841, 2.612, 14.349], [3.77, 7.702, 14.427], [8.895, 2.576, 14.363], [8.877, 7.662, 14.316], [1.189, 5.108, 14.578], [1.191, 0.029, 14.666], [6.301, 5.066, 14.65], [6.256, -0.023, 14.579], [2.343, 1.646, 15.272], [2.135, 6.806, 15.25], [7.625, 1.325, 15.305], [7.671, 6.462, 15.369], [5.383, 3.42, 15.423], [5.134, 8.793, 15.586], [0.041, 3.735, 15.49], [-0.154, 8.932, 15.477], [5.405, 2.836, 17.39], [2.696, 2.051, 17.31], [10.155, 1.358, 17.354], [7.47, 0.79, 17.347], [6.095, 5.507, 17.408], [3.426, 4.792, 17.32], [0.706, 4.061, 17.411], [8.11, 3.464, 17.417], [6.843, 8.215, 17.396], [4.133, 7.493, 17.373], [1.475, 6.787, 17.285], [8.831, 6.143, 17.287], [4.748, 0.122, 17.284], [2.1, 9.516, 17.364], [9.541, 8.852, 17.454], [6.968, 2.313, 19.602], [4.291, 1.614, 19.522], [1.598, 0.922, 19.603], [9.015, 0.261, 19.598], [7.683, 5.024, 19.613], [4.955, 4.35, 19.619], [2.264, 3.636, 19.553], [9.684, 2.957, 19.629], [8.364, 7.729, 19.58], [5.662, 7.063, 19.63], [2.97, 6.357, 19.576], [10.37, 5.71, 19.514], [6.336, 9.783, 19.554], [3.651, 9.083, 19.603], [0.968, 8.367, 19.605], [8.552, 1.816, 21.784], [5.852, 1.138, 21.784], [3.153, 0.46, 21.784], [0.453, -0.218, 21.784], [9.226, 4.527, 21.784], [6.527, 3.849, 21.784], [3.828, 3.171, 21.784], [1.128, 2.493, 21.784], [9.901, 7.239, 21.784], [7.202, 6.561, 21.784], [4.502, 5.883, 21.784], [1.803, 5.205, 21.784], [7.877, 9.272, 21.784], [5.177, 8.595, 21.784], [2.478, 7.917, 21.784], [5.402, 2.719, 24.031], [2.703, 2.041, 24.031], [10.126, 1.364, 24.031], [7.427, 0.686, 24.031], [6.077, 5.431, 24.031], [3.378, 4.753, 24.031], [0.678, 4.075, 24.031], [8.102, 3.397, 24.031], [6.752, 8.143, 24.031], [4.052, 7.465, 24.031], [1.353, 6.787, 24.031], [8.776, 6.109, 24.031], [4.727, 0.008, 24.031], [2.028, 9.498, 24.031], [9.451, 8.82, 24.031]]}, "structure_relaxed_by_DFT": {"cell_angstrom": [[10.123, 0.0, 0.0], [0.0, 10.169, 0.0], [0.0, 0.0, 29.531]], "elements": ["O", "O", "O", "O", "O", "O", "O", "O", "Zr", "Zr", "Zr", "Zr", "Zr", "Zr", "Zr", "Zr", "O", "O", "O", "O", "O", "O", "O", "O", "O", "O", "O", "O", "O", "O", "O", "O", "Zr", "Zr", "Zr", "Zr", "Zr", "Zr", "Zr", "Zr", "O", "O", "O", "O", "O", "O", "O", "O", "O", "O", "O", "O", "O", "O", "O", "O", "Zr", "Zr", "Zr", "Zr", "Zr", "Zr", "Zr", "Zr", "O", "O", "O", "O", "O", "O", "O", "O", "O", "O", "O", "O", "O", "O", "O", "O", "Zr", "Zr", "Zr", "Zr", "Zr", "Zr", "Zr", "Zr", "O", "O", "O", "O", "O", "O", "O", "O", "Pd", "Pd", "Pd", "Pd", "Pd", "Pd", "Pd", "Pd", "Pd", "Pd", "Pd", "Pd", "Pd", "Pd", "Pd", "Pd", "Pd", "Pd", "Pd", "Pd", "Pd", "Pd", "Pd", "Pd", "Pd", "Pd", "Pd", "Pd", "Pd", "Pd", "Pd", "Pd", "Pd", "Pd", "Pd", "Pd", "Pd", "Pd", "Pd", "Pd", "Pd", "Pd", "Pd", "Pd", "Pd", "Pd", "Pd", "Pd", "Pd", "Pd", "Pd", "Pd", "Pd", "Pd", "Pd", "Pd", "Pd", "Pd", "Pd", "Pd"], "positions_angstrom": [[5.091, 1.287, 5.5], [5.091, 6.371, 5.5], [0.03, 1.287, 5.5], [0.03, 6.371, 5.5], [2.5, 4.002, 5.714], [2.5, 9.087, 5.714], [7.562, 4.002, 5.714], [7.562, 9.087, 5.714], [1.214, 2.564, 6.45], [1.214, 7.648, 6.45], [6.276, 2.564, 6.45], [6.276, 7.648, 6.45], [3.838, 5.182, 6.616], [3.838, 0.098, 6.616], [8.9, 5.182, 6.616], [8.9, 0.098, 6.616], [2.753, 1.661, 7.29], [2.753, 6.746, 7.29], [7.814, 1.661, 7.29], [7.814, 6.746, 7.29], [0.113, 3.856, 7.591], [0.113, 8.94, 7.591], [5.174, 3.856, 7.591], [5.174, 8.94, 7.591], [0.116, 1.322, 8.09], [0.116, 6.406, 8.09], [5.177, 1.322, 8.09], [5.177, 6.406, 8.09], [2.794, 4.3, 8.458], [2.794, 9.384, 8.458], [7.855, 4.3, 8.458], [7.855, 9.384, 8.458], [3.843, 2.582, 9.055], [3.843, 7.666, 9.055], [8.905, 2.582, 9.055], [8.905, 7.666, 9.055], [1.164, 5.119, 9.337], [1.164, 0.035, 9.337], [6.225, 5.119, 9.337], [6.225, 0.035, 9.337], [2.177, 1.831, 9.902], [2.177, 6.916, 9.902], [7.238, 1.831, 9.902], [7.238, 6.916, 9.902], [4.868, 3.814, 10.425], [4.868, 8.898, 10.425], [9.93, 3.814, 10.425], [9.93, 8.898, 10.425], [4.868, 1.271, 10.615], [4.868, 6.356, 10.615], [9.93, 1.271, 10.615], [9.93, 6.356, 10.615], [2.191, 4.362, 11.142], [2.184, 9.446, 11.13], [7.259, 4.325, 11.094], [7.254, 9.423, 11.101], [1.163, 2.552, 11.69], [1.155, 7.642, 11.686], [6.231, 2.564, 11.694], [6.228, 7.665, 11.706], [3.86, 5.13, 11.987], [3.845, 0.032, 11.986], [8.916, 5.076, 11.977], [8.918, 0.025, 11.988], [2.833, 1.816, 12.562], [2.802, 6.874, 12.596], [7.862, 1.734, 12.591], [7.811, 6.769, 12.586], [0.167, 3.844, 12.96], [0.141, 8.932, 12.956], [5.19, 3.859, 12.932], [5.145, 8.908, 12.973], [0.136, 1.292, 13.41], [0.106, 6.369, 13.33], [5.192, 1.273, 13.393], [5.16, 6.374, 13.508], [2.893, 4.35, 13.846], [2.838, 9.425, 13.829], [7.862, 4.193, 13.731], [7.774, 9.225, 13.668], [3.87, 2.626, 14.349], [3.794, 7.714, 14.428], [8.924, 2.596, 14.411], [8.911, 7.679, 14.319], [1.231, 5.143, 14.552], [1.216, 0.049, 14.679], [6.318, 5.082, 14.634], [6.264, -0.024, 14.576], [2.328, 1.709, 15.222], [2.107, 6.869, 15.195], [7.607, 1.333, 15.253], [7.712, 6.453, 15.329], [5.422, 3.43, 15.377], [5.218, 8.733, 15.565], [0.025, 3.847, 15.459], [-0.146, 8.958, 15.446], [5.42, 2.844, 17.331], [2.713, 2.07, 17.245], [10.153, 1.384, 17.263], [7.474, 0.801, 17.288], [6.073, 5.518, 17.336], [3.401, 4.796, 17.299], [0.735, 4.069, 17.368], [8.118, 3.491, 17.33], [6.823, 8.234, 17.319], [4.088, 7.492, 17.289], [1.446, 6.807, 17.227], [8.822, 6.177, 17.225], [4.742, 0.159, 17.214], [2.079, 9.553, 17.314], [9.505, 8.881, 17.406], [6.959, 2.317, 19.531], [4.272, 1.628, 19.466], [1.579, 0.937, 19.526], [8.991, 0.27, 19.538], [7.658, 5.034, 19.529], [4.943, 4.348, 19.554], [2.243, 3.643, 19.503], [9.664, 2.964, 19.545], [8.325, 7.732, 19.514], [5.632, 7.07, 19.541], [2.944, 6.372, 19.514], [10.34, 5.722, 19.455], [6.309, 9.789, 19.49], [3.64, 9.086, 19.514], [0.94, 8.372, 19.538], [8.528, 1.813, 21.703], [5.829, 1.135, 21.703], [3.129, 0.457, 21.703], [0.43, -0.22, 21.703], [9.203, 4.525, 21.703], [6.504, 3.847, 21.703], [3.804, 3.169, 21.703], [1.105, 2.491, 21.703], [9.878, 7.236, 21.703], [7.178, 6.559, 21.703], [4.479, 5.881, 21.703], [1.78, 5.203, 21.703], [7.853, 9.27, 21.703], [5.154, 8.592, 21.703], [2.455, 7.914, 21.703], [5.379, 2.717, 23.95], [2.68, 2.039, 23.95], [10.103, 1.361, 23.95], [7.403, 0.683, 23.95], [6.054, 5.429, 23.95], [3.354, 4.751, 23.95], [0.655, 4.073, 23.95], [8.078, 3.395, 23.95], [6.729, 8.14, 23.95], [4.029, 7.462, 23.95], [1.33, 6.784, 23.95], [8.753, 6.107, 23.95], [4.704, 0.005, 23.95], [2.005, 9.496, 23.95], [9.428, 8.818, 23.95]]}, "run_times": ["search of a film's placings with PET-MAD (156 atoms): 128 s on 16 vCPUs (AMD EPYC).", "r²SCAN+rVV10 relaxation of a slab, 5 runs (60 to 156 atoms): 38 to 1,014 s each on 16 vCPUs (AMD EPYC, Intel Xeon).", "r²SCAN+rVV10 levels of a slab (156 atoms): 187 s on 16 vCPUs (AMD EPYC)."]}